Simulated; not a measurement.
{"formula": "Rh2MoO6", "space_group": "P4_2/mnm", "property": "Seebeck coefficient against doping and temperature", "of": {"carriers": "electrons"}, "method": {"name": "Boltzmann equation at a constant relaxation time, on HSE06's bands with spin–orbit coupling, as our own script fitted them to its levels and r²SCAN's", "program": "The DFT code and BoltzTraP2 26.3.1", "known_error": "In our tests on five undoped semimetals at 300 K, it had the wrong sign in two, and missed the measured coefficients by 8 to 79 μV/K, while it gave another, Fe₂VAl, a false gap of about 1 eV. In later tests with the DFT code on ScAs and WSi₂, whose bands overlap by over 1 eV, it had the right signs, and missed their small coefficients by up to 7 μV/K. Our only test on a doped crystal whose bands overlap by over 0.1 eV in r²SCAN was Cu₃SbSe₄, which is really a semiconductor, and there it missed measured coefficients by up to 370 μV/K."}, "notes": ["BoltzTraP2 interpolated the bands from 164 k-points that symmetry leaves distinct, and misses further points near the edges by about 3 meV.", "Each mass is that of one parabolic band with as many electrons and the same conductivity or Seebeck coefficient. Those are of the electrons alone, and count the undoped crystal's own among them.", "The values without an axis are for grains of all orientations side by side.", "While one sign of carrier conducts, the coefficient depends on how the relaxation time changes with energy, and not on its length. The second set of values has scattering in proportion to the density of states, which in doped crystals missed measurements by more, nearly always falling short, and sometimes had the wrong sign.", "Doping only moves the Fermi level in the static crystal's bands, which is crude at 10²¹ per cm³. Phonon drag and polarons are left out, and whether the crystal can be so doped or so heated isn't calculated."], "caution": "Some of these results are doubtful; see the notes after them.", "values": {"net_doping_per_cm3": [1e+18, 1e+19, 1e+20, 1e+21], "seebeck_coefficient_microvolt_per_K": {"300 K": [-462, -266, -97, -47], "600 K": [-450, -356, -176, -99], "900 K": [-213, -308, -249, -138]}, "seebeck_coefficient_with_scattering_by_density_of_states_microvolt_per_K": {"300 K": [-419, -225, -59, 21], "600 K": [-473, -298, -113, 3], "900 K": [-346, -313, -160, -28]}, "seebeck_coefficient_by_axis_microvolt_per_K": {"a": {"300 K": [-461, -265, -94, -58], "600 K": [-470, -355, -176, -119], "900 K": [-269, -339, -259, -158]}, "c": {"300 K": [-466, -270, -102, -22], "600 K": [-404, -358, -177, -46], "900 K": [-100, -241, -224, -71]}}, "conductivity_over_relaxation_time_1e18_per_ohm_m_s": {"300 K": [0.036, 0.36, 3.4, 23], "600 K": [0.044, 0.33, 3.1, 23], "900 K": [0.32, 0.46, 2.8, 22]}, "conductivity_over_relaxation_time_by_axis_1e18_per_ohm_m_s": {"a": {"300 K": [0.038, 0.38, 3.6, 24], "600 K": [0.045, 0.35, 3.3, 25], "900 K": [0.32, 0.48, 3.0, 25]}, "c": {"300 K": [0.031, 0.31, 3.1, 22], "600 K": [0.041, 0.3, 2.9, 18], "900 K": [0.32, 0.43, 2.4, 15]}}, "undoped_seebeck_coefficient_microvolt_per_K": {"600 K": -246, "900 K": -195}, "undoped_seebeck_coefficient_with_scattering_by_density_of_states_microvolt_per_K": {"600 K": -524, "900 K": -350}, "undoped_seebeck_coefficient_by_axis_microvolt_per_K": {"a": {"600 K": -323, "900 K": -255}, "c": {"600 K": -103, "900 K": -76}}, "undoped_conductivity_over_relaxation_time_1e18_per_ohm_m_s": {"600 K": 0.024, "900 K": 0.31}, "undoped_conductivity_over_relaxation_time_by_axis_1e18_per_ohm_m_s": {"a": {"600 K": 0.024, "900 K": 0.31}, "c": {"600 K": 0.025, "900 K": 0.31}}, "undoped_carriers_of_each_sign_per_cm3": {"600 K": 5.4e+17, "900 K": 8.1e+18}, "fermi_level_above_the_conduction_band_bottom_eV": {"300 K": [-0.08, -0.01, 0.09, 0.35], "600 K": [-0.2, -0.08, 0.06, 0.32], "900 K": [-0.2, -0.16, 0.01, 0.28]}, "conductivity_mass_in_electron_masses": {"300 K": [0.79, 0.79, 0.82, 1.2], "600 K": [0.85, 0.85, 0.9, 1.2], "900 K": [0.97, 0.97, 1.0, 1.3]}, "seebeck_mass_in_electron_masses": {"300 K": [0.78, 0.78, 0.74, 1.6], "600 K": [0.8, 0.8, 0.84, 1.8], "900 K": [0.99, 0.99, 1.1, 1.8]}, "highest_power_factor_over_relaxation_time_1e10_W_per_m_K2_s": {"300 K": 5.2, "600 K": 22, "900 K": 41}, "doping_at_that_power_factor_per_cm3": {"300 K": 1e+21, "600 K": 1e+21, "900 K": 1e+21}, "seebeck_coefficient_at_that_power_factor_microvolt_per_K": {"300 K": -47, "600 K": -99, "900 K": -138}, "with_a_coefficient_of_at_least_100_microvolt_per_K": {"highest_power_factor_over_relaxation_time_1e10_W_per_m_K2_s": {"300 K": 3.5, "600 K": 18}, "doping_at_that_power_factor_per_cm3": {"300 K": 5e+19, "600 K": 7e+20}, "seebeck_coefficient_at_that_power_factor_microvolt_per_K": {"300 K": -143, "600 K": -100}}, "gap_of_these_bands_eV": 0.63}, "structure": {"cell": {"a": 4.61, "c": 9.07}, "sites": [["Rh", "4e", 0, 0, 0.3314], ["Mo", "2a", 0, 0, 0], ["O", "4f", 0.3019, 0.3019, 0], ["O", "8j", 0.3033, 0.3033, 0.3435]], "relaxed_in": "r²SCAN", "starting_structure": "a measured one from the Crystallography Open Database"}, "ground_state": {"method": "r²SCAN", "program": "dft", "energy_above_hull_meV_per_atom": 0, "magnetic_order": "none"}, "notes_on_the_results": {"notes": ["The bands are r²SCAN's, corrected by a fit to HSE06's own levels at 48 k-points. Near the edges the fit misses a point that is left out of it by about 11 meV, on average.", "The bands have a gap of 0.63 eV, against an overlap of 0.21 eV in r²SCAN with spin–orbit coupling. HSE06 was made self-consistent on a thin k-mesh, which can widen a narrow gap by about 0.05 eV.", "Within 0.3 eV of their bottom, the conduction bands have minima at Γ (one valley).", "If the real crystal has a gap, even HSE06 may leave it too narrow or closed, since the structure was relaxed without one, which can move the bonds that set it.", "The undoped crystal's own electrons and holes change the coefficient by 10 μV/K or more up to 10¹⁸ per cm³ at 600 K and up to 10¹⁹ at 900 K, and the second set's often at heavier doping and lower temperature too. Those values hang on the gap, and on giving electrons and holes the same relaxation time.", "The undoped values hang on the gap, and the coefficient above all on the assumption that electrons and holes have the same relaxation time. At 300 K the gap is too wide for the sums to give them.", "The highest power factor is sought among the dopings of 10¹⁷ to 10²¹ per cm³ that give the coefficient the carriers' own sign, and leave the Fermi level within 0.5 eV of the gap. At 300, 600 and 900 K it is still rising at one of those limits. At 300 and 600 K its coefficient is under 100 μV/K in size, so the carriers' own conduction of heat would leave a poor thermoelectric."]}, "run_times": {"this_property": ["r²SCAN+SOC single point with band energies, 11 runs (18 atoms, 294 k-points): from 18 s (bands at 6 k-points) to 51 s (bands at 83 k-points) on 16 vCPUs (AMD EPYC), summing to 6.0 min.", "Gaussian-process model of a hybrid's correction to the bands, 4 runs: 2 to 3 s each on 4 vCPUs (AMD EPYC), summing to 10 s.", "HSE06+SOC single point with band energies, 3 runs (18 atoms, 18 k-points, light settings): from 1.9 min (bands at 12 k-points) to 3.3 min (bands at 18 k-points) on 16 vCPUs (AMD EPYC), summing to 7.3 min.", "BoltzTraP2, band interpolation and Boltzmann transport (18 atoms, 10 bands, 164 irreducible k-points): 4 s on 4 vCPUs (AMD EPYC).", "BoltzTraP2, band interpolation and search for valleys (18 atoms, 10 bands, 164 irreducible k-points): 3 s on 4 vCPUs (AMD EPYC).", "Together these used 3.6 vCPU-hours."]}}